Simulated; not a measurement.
{"formula": "NaHgCdF6", "space_group": "Pc", "property": "Bader charges", "method": {"name": "r²SCAN, with Bader's analysis of the density", "program": "our DFT code", "known_error": "In our tests on over 100 crystals, our DFT code's and VASP's mean charges of an element differed by 0.01 e in the median, and by about 0.3 e at most, in perchlorates, where our DFT code's match a calculation with all the electrons."}, "notes": ["Sites are numbered by element in the order of the structure's list, and are given only where an element's atoms differ by 0.05 e or more.", "A Bader charge is not an oxidation state: in a salt it's usually smaller, and in an alloy it also counts how the atoms share the space.", "Our own script averages the atoms' charges, and gives any maximum of the density on a bond between two like atoms of a non-metal or metalloid to those atoms.", "The values leave out spin–orbit coupling.", "The remaining notes are on the crystal's structure and ground state.", "r²SCAN can choose the wrong magnetic order, or give one to a crystal that really has none."], "caution": "The crystal's structure or ground state is in some doubt; see the notes after the results.", "structure": {"cell": {"a": 3.93, "b": 5.386, "c": 12.144, "beta": 108.84}, "sites": [["Na", "2a", 0, 0.2407, 0], ["Hg", "2a", 0.3375, 0.2481, 0.335], ["Cd", "2a", 0.6336, 0.2605, 0.658], ["F", "2a", 0.117, 0.0629, 0.6551], ["F", "2a", 0.247, 0.4392, 0.1804], ["F", "2a", 0.4297, 0.0251, 0.4813], ["F", "2a", 0.5521, 0.49, 0.0094], ["F", "2a", 0.7493, 0.0074, 0.3189], ["F", "2a", 0.9143, 0.4977, 0.8329]], "relaxed_in": "r²SCAN", "starting_structure": "a calculated one from the Alexandria database"}, "values": {"mean_charges_e": {"Na": 0.91, "Hg": 1.61, "Cd": 1.53, "F": -0.68}, "charges_of_unlike_sites_e": {"F1": -0.76, "F2": -0.63, "F3": -0.63, "F4": -0.76, "F5": -0.64, "F6": -0.64}, "mean_basin_volumes_Å3": {"Na": 8.1, "Hg": 15.8, "Cd": 14.0, "F": 13.9}}, "ground_state": {"method": "r²SCAN", "program": "our DFT code", "energy_above_hull_meV_per_atom": 54, "magnetic_order": "antiferromagnetic", "kind_of_order_is_decided_in_this_method": false}, "notes_on_the_results": {"notes": ["The remaining notes are on the crystal's structure and ground state.", "The crystal's relaxation began in space group P4_2nm with 18 atoms in the primitive cell, and didn't keep that symmetry.", "The magnetic order is undecided, since the lowest states are too close to rank with confidence.", "The gap depends on the order: in r²SCAN and on the same k-points, another state, with a net moment of 1.0 μB per formula unit, has a gap that is 0.13 eV narrower.", "At its size, the gap in r²SCAN is typically 20 to 40% too narrow, by our tests, and can be under half the real one."]}, "run_times": {"this_property": ["Our DFT code, r²SCAN single point with Bader charges (36 atoms, 192 k-points, spin-polarised): 6.2 min on 16 vCPUs (Intel Xeon)."]}}